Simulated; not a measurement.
{"step": "Ru(CH2CHCHCH2)(PhEt)* + O* → Ru(PhEt)* + CH2CHCHCH2O*", "covered_by": "O*, 10 in the cell, or 5.9 a nm²", "abbreviations": {"PhEt": "ethylbenzene, C8H10"}, "face": "Ru(10-15)", "about": "Part of a network of reactions for the thermal atomic layer deposition of Ru on itself. The slab was cut from the crystal at rev-vdW-DF2's lattice (a = 2.711, c = 4.276 Å), and is 7.2 Å thick, with its lowest 50% of atoms held. It has narrow (0001) terraces, between steps of both close-packed sorts. In rev-vdW-DF2's tests of this slab with Cl, CO and an adatom, a finer k-mesh than the energies' moved an energy of adsorption by up to 0.01 eV (0.6%), a wider cell (where the site was the same) by 0.01 eV (0.6%), and more held layers by 0.13 eV (7.0%), where the percentages are of those energies' mean size.", "method": "Plane-wave PAW DFT in our DFT code. rev-vdW-DF2 made the structures and vibrations, from starts that learned potentials proposed, and r²SCAN+rVV10, optB88-vdW and RPBE are single points on those structures. optB88-vdW is close kin to rev-vdW-DF2, so their agreement shows little. RPBE has no dispersion, so it binds large fragments too weakly, to the slab and to each other. A star marks what is adsorbed. Energies are electronic, with no zero-point energy unless they say so. PET-MAD ran with D3 dispersion. The slab is Ru100, with its lowest 50 atoms held, in a cell of 1.69 nm² by 25 Å, with a dipole correction. Its k-mesh is 2×2 shifted for structures and 2×2 shifted for energies, which are extrapolated from a Gaussian smearing of 0.2 eV. Each energy had a search for lower electronic states. rev-vdW-DF2's also tested for a magnet, and the other methods have spin only where it found one. In a bond or a structure the slab's atoms are marked (s) and the layer's (l), and z is from the slab's highest atom under the layer alone. Atoms count as bonded within 1.22 times the sum of their covalent radii plus 0.1 Å, and hollows of different stacking aren't told apart. Wavenumbers are with the slab held still, so by the reduced mass the stretch of a bond to one of its atoms is too low, by up to about half where that atom is much the lighter. The layer is held still too, so the stretch of a heavy atom's bond to one of its light atoms can be several times too low. The layer's copies are spectators, and whatever the equation names is added to them. Every structure has that same count, which stay whole on the slab but are arranged anew, and its energy is taken against the layer alone, as its own search arranged it, which needn't be the lowest way. What is added can squeeze the spectators into the rest of a small cell, which can cost more than on a wide face at this coverage. Only a metal atom that is added, bare or in a complex, may bond to spectators, and not if one of its ligands is their like. Any other bond to one counts as another species, and so as another step. Whether such a layer would form, or last at a process's temperature, isn't tested here. Each reactant and product is at its lowest found, in a cell of its own with the whole layer. But Ru(CH2CHCHCH2)(PhEt)* was sought by landing the free molecule, so a lower form may lie behind a barrier. A path may pass through such a form, and the values still count from the given one.", "the_layer_alone_in_rev-vdW-DF2": {"copies_by_their_bonds": {"O to 3 Ru": 8, "O to 2 Ru": 2}}, "search": "The learned potential PET-MAD began 64 scans, and refined the lowest. DFT tried 1 of its lowest paths, and a lower one may exist. Moves between sites, of the spectators too, are taken to be faster than the step.", "known_errors": ["Against 15 barriers of small molecules on Ru, Rh, Ir and NiAl, derived from measurements (three are those of functionals that match molecular beams, one of them RPBE), the mean absolute error was 0.41 eV (46% of the mean size) in rev-vdW-DF2, 0.50 (55%) in r²SCAN+rVV10, 0.35 (39%) in optB88-vdW and 0.16 (18%) in RPBE. On average rev-vdW-DF2 put the 7 from the gas 0.56 eV (77%) too low, the 5 splittings on the surface 0.29 eV (31%) too low and the 3 recombinations 0.28 eV (22%) too high. In rev-vdW-DF2, 29 differences between them of over 0.2 eV (0.87 on average) were 58% off, and 86% had the right sign. So rev-vdW-DF2 missed our pass mark (0.2 eV and 25%, with differences under 50% off and 85% right in sign). RPBE met it. Trends between faces are barely tested. No measured case had a halogen, a precursor or a large ligand, or was on Mo or a silicide.", "In all 26 whole reactions that were checked against tabulated enthalpies (of metal halides, carbonyls and RuO₄), all four methods put the way from the gaseous precursor to the film too far uphill, by a mean 1.6 to 1.9 eV a molecule (47% to 57% of the mean size). Their spread doesn't show this error, and how it's shared among the steps is unknown.", "That check is of clean faces. Among spectators only two values were checked, water's binding among O on Ru and CO's barrier to burning among O on Rh (with 0.44 of a layer, against the measured 0.5), and the mean absolute error was 0.18 eV (20% of the mean size) in rev-vdW-DF2, 0.33 (37%) in r²SCAN+rVV10, 0.18 (21%) in optB88-vdW and 0.27 (30%) in RPBE. These are too few for a pass.", "A lower arrangement may exist. A fragment that is no step's reactant has seldom had such a start.", "Of 161 random states and tops on covered faces, a search twice as long from another seed found one lower by over 0.1 eV for 29 (18%), by 1.12 eV at most, and only a higher one for 25. It found one for 1 of the 2 that had none.", "In 14 random cases with no spin in the narrower cells, VASP's r²SCAN+rVV10 gave the saddles' heights over their two ends within 0.008 eV of this program's on average (1.0% of their mean size), and 0.04 eV at worst."], "outcome": "On the lowest proposed path DFT couldn't converge this step's saddle, so the barrier is only an estimate, which may be too high or too low. The top is no stationary point: DFT relaxed it with its reacting coordinates held where PET-MAD's path was highest, and with springs on any other bond within the adsorbate that was about to part. ", "in_rev-vdW-DF2": {"apart": {"Ru(CH2CHCHCH2)(PhEt)*": "Ru to 5 Ru; C to 2 Ru (×2); C to 1 Ru (×3)", "O*": "O to 3 Ru"}, "at_the_top": {"bonds_to_the_slab_Å": {"Ru1–Ru(s)": [2.58, 2.63, 2.64, 2.65, 2.66], "C2–Ru(s)": [2.17], "C5–Ru(s)": [2.47], "C7–Ru(s)": [2.15], "C9–Ru(s)": [2.28], "C22–Ru(s)": [2.2], "C24–Ru(s)": [2.18], "O30–Ru(s)": [2.01, 2.08, 2.13]}, "own_bonds_Å": {"C2–C5": 1.42, "C5–C7": 1.44, "C7–C9": 1.44, "C12–C16": 1.54, "Ru1–C19": 2.21, "C16–C19": 1.5, "Ru1–C20": 2.3, "C19–C20": 1.43, "C20–C22": 1.48, "C22–C24": 1.44, "C24–C26": 1.44, "Ru1–C28": 2.22, "C19–C28": 1.43, "C26–C28": 1.42}, "bader_charge_e": -0.76, "bader_charges_e": {"Ru1": 0.21, "C2": -0.12, "C5": -0.08, "C7": -0.14, "C9": -0.02, "C12": 0.03, "C16": 0.06, "C19": -0.06, "C20": -0.09, "C22": -0.13, "C24": -0.1, "C26": -0.08, "C28": -0.11, "O30": -0.81}, "work_function_eV": {"the_layer_alone": 5.87, "with_it": 4.97}, "wavenumbers_cm-1": "190i 39 53 59 70 89 112 119 139 142 181 203 213 224 243 257 274 297 348 373 377 382 416 440 473 480 536 552 565 604 637 724 731 750 762 774 785 811 841 880 891 899 917 921 941 948 954 958 989 1036 1045 1048 1056 1066 1120 1167 1192 1222 1228 1265 1292 1307 1345 1349 1362 1385 1398 1412 1418 1426 1445 1447 1457 1458 2838 2942 2953 2992 2996 3014 3024 3028 3030 3052 3054 3063 3077 3085 3111 3157", "to_the_nearest_spectators_Å": ["H17–O(l) 2.24", "H27–O(l) 2.49", "C2–O(l) 2.66"]}}, "notes": ["Some of the clean face's values are from a cell of another width.", "The two faces' tops are bound in unlike ways, so their difference includes a change of path."], "doubts": ["Some of these results are doubtful; see the notes after them."], "notes_on_the_results": {"doubts": ["Ru(CH2CHCHCH2)(PhEt)* on the clean face has a ring that lies on the slab, and holds its Ru by only one carbon, so it's well on the way to splitting.", "On the clean face, past the top the new bond has formed, but the products are still joined. DFT didn't follow the rest of the way, so the barrier may be too low."]}, "run_times": ["a search for a fragment's layers with the learned potential PET-MAD (140 atoms): 4,876 s on 16 vCPUs (AMD EPYC).", "anneals by molecular dynamics, and relaxations with a learned potential, and not DFT (110 atoms): 48 s on one shared H100.", "relaxations with a learned potential, and not DFT (110 atoms): 1 s on one shared H100.", "rev-vdW-DF2 relaxation of a slab in our DFT code, 5 runs (110 atoms): 116 to 188 s each on 16 vCPUs (AMD EPYC).", "rev-vdW-DF2 single point on a slab in our DFT code, with a search for lower electronic states, 4 runs (110 to 140 atoms): 81 to 1,042 s each on 16 vCPUs (AMD EPYC, Intel Xeon).", "a search for a fragment's poses with the learned potential PET-MAD (129 atoms): 3,362 s on 16 vCPUs (Intel Xeon).", "a search for a step's saddles with the learned potential PET-MAD, 2 runs (130 to 140 atoms): 4,872 to 5,181 s each on 16 vCPUs (AMD EPYC, Intel Xeon).", "a search for a fragment's poses among spectators with the learned potential PET-MAD (139 atoms): 1,771 s on 16 vCPUs (Intel Xeon).", "rev-vdW-DF2 search for a saddle and its ends in our DFT code, with the learned potential PET-MAD choosing the steps (140 atoms): 6,291 s on 16 vCPUs (AMD EPYC).", "r²SCAN+rVV10 single point on a slab in our DFT code, with a search for lower electronic states, 2 runs (110 to 140 atoms): 335 to 429 s each on 16 vCPUs (AMD EPYC, Intel Xeon).", "optB88-vdW single point on a slab in our DFT code, with a search for lower electronic states, 2 runs (110 to 140 atoms): 83 to 96 s each on 16 vCPUs (AMD EPYC).", "RPBE single point on a slab in our DFT code, with a search for lower electronic states, 2 runs (110 to 140 atoms): 61 to 63 s each on 16 vCPUs (AMD EPYC).", "rev-vdW-DF2 force constants of an adsorbate by finite differences in our DFT code, 5 runs (140 atoms): 1,501 to 4,159 s each on 16 vCPUs (AMD EPYC, Intel Xeon)."]}